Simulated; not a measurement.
{"fragment": "NO", "formula": "NO", "face": "Ti₅Si₃(0001)", "about": "Part of a network of reactions for the thermal atomic layer deposition of Ti5Si3 on itself. The slab was cut from the crystal at rev-vdW-DF2's lattice (a = 7.444, c = 5.105 Å), and is 7.7 Å thick, with its lowest 53% of atoms held and Si and Ti outermost. In rev-vdW-DF2 it had the lowest surface energy of 13 endings of 3 low-index faces that aren't polar, each in its smallest cell, at chemical potentials midway between those of the film's equilibria with its two neighbouring solids. It's a magnet in rev-vdW-DF2, with up to 0.3 μB on an atom, and the learned potentials that proposed its structures take no spin. In rev-vdW-DF2's tests of this slab with Cl, CO and an adatom, a finer k-mesh than the energies' moved an energy of adsorption by up to 0.005 eV (0.2%), and more held layers by 0.08 eV (3.8%), where the percentages are of those energies' mean size. The moments lie in the slab's held underside, and the calculated crystal has none. They vary by a few μB a cell with the method and the k-mesh, at little cost in energy. r²SCAN+rVV10 would make the clean slab a stronger magnet, and 10 meV an atom lower than without spin, but that state isn't used.", "method": "Plane-wave PAW DFT. rev-vdW-DF2 made the structures and vibrations, from starts that learned potentials proposed, and r²SCAN+rVV10, optB88-vdW and RPBE are single points on those structures. optB88-vdW is close kin to rev-vdW-DF2, so their agreement shows little, and RPBE has no dispersion, so it binds large fragments too weakly. A star marks what is adsorbed. Each fragment is alone in its cell on a clean face, where a film that grows is crowded and rough. Energies are electronic, with no zero-point energy unless they say so. The slab is Ti54Si36, with its lowest 48 atoms held, in a cell of 1.44 nm² by 22.5 Å, with a dipole correction. Its k-mesh is 2×2 shifted for structures and 3×3 shifted for energies, which are extrapolated from a Gaussian smearing of 0.2 eV. Each energy had a search for lower electronic states. rev-vdW-DF2's also tested for a magnet, and the other methods have spin only where it found one. Free molecules and solids were relaxed in rev-vdW-DF2 too, in cells and meshes of their own, and each method has one cutoff for them and the slab. Atoms count as bonded within 1.22 times the sum of their covalent radii plus 0.1 Å, and hollows of different stacking aren't told apart. Wavenumbers are with the slab held still, so by the reduced mass the stretch of a bond to one of its atoms is too low, by up to about half where that atom is much the lighter.", "search": "The learned potential PET-MAD relaxed 40 starts, which were made by docking it at random sites. It then tried 16 changes to the lowest. Another learned potential relaxed 48 more starts. DFT relaxed 2 of the proposed structures.", "known_errors": ["Against 9 binding energies of H, O and small molecules on Ru, Rh and Ir, derived from measurements, the mean absolute error was 0.33 eV (29% of the mean size) in rev-vdW-DF2, 0.49 (43%) in r²SCAN+rVV10, 0.33 (29%) in optB88-vdW and 0.29 (25%) in RPBE. In rev-vdW-DF2, all of them were too strong. RPBE's error is mostly that of NH₃ and two alkanes, which it binds too weakly or not at all. In rev-vdW-DF2, 7 differences between them of over 0.2 eV (0.61 on average) were 25% off, and 100% had the right sign. So rev-vdW-DF2 missed our pass mark (0.2 eV and 25%, with differences under 50% off and 85% right in sign). Trends between faces are barely tested. No measured case had a halogen, a precursor or a large ligand, or was on Mo or a compound.", "A random 75 early fragments were searched again, about three times as hard and from another seed. In rev-vdW-DF2 that found a state over 0.1 eV lower (3% of a mean formation energy) in 6 of them, by at most 0.8 eV. The larger ones among them had had about 50 to 65 starts on PET-MAD, where later ones have 112."], "first_starts_that_became_something_else_on_PET-MAD": {"N* + O*": 10}, "adsorption_energy_eV": {"reaction": "NO(g) → NO*", "unpaired_electrons_in_the_gas": 1, "rev-vdW-DF2": -4.75, "r²SCAN+rVV10": -4.82, "optB88-vdW": -4.68, "RPBE": -3.68, "range": "1.14 eV, 25% of their mean size (0.14 eV without RPBE)", "signs": "agree"}, "formation_energy_eV": {"reaction": "NH3(g) + H2O(g) → NO* + 2.5 H2(g)", "rev-vdW-DF2": -0.54, "r²SCAN+rVV10": -0.36, "optB88-vdW": -0.58, "RPBE": 0.41, "range": "0.99 eV, 210% of their mean size (0.22 eV without RPBE)", "signs": "differ, but only by RPBE's"}, "desorption": {"about": "Whole, by detailed balance with an ideal gas, assuming that every collision sticks with no barrier, on 15 sites a nm². It may react sooner. The adsorbate's atoms vibrate harmonically on a rigid slab, with imaginary modes and those under 50 cm⁻¹ raised to that, which understates the entropy of what is loosely bound.", "°C": [200, 300, 400], "rev-vdW-DF2_zero_point_change_on_adsorbing_eV": 0.05, "free_energy_of_adsorption_at_10_Pa_eV": {"rev-vdW-DF2": [-3.51, -3.25, -3.0], "r²SCAN+rVV10": [-3.57, -3.32, -3.06], "optB88-vdW": [-3.43, -3.18, -2.92], "RPBE": [-2.44, -2.18, -1.93]}, "log10_rate_constant_per_s": {"rev-vdW-DF2": [-33.2, -24.5, -18.4], "r²SCAN+rVV10": [-33.9, -25.0, -18.9], "optB88-vdW": [-32.4, -23.8, -17.8], "RPBE": [-21.8, -15.1, -10.4], "range": [12.1, 9.9, 8.5], "range_without_RPBE": [1.5, 1.2, 1.1]}}, "in_rev-vdW-DF2": {"bonded": "N to 3 Ti; O to 2 Ti", "bonds_to_the_slab_Å": {"N1–Ti(s)": [1.86, 2.11, 2.11], "O2–Ti(s)": [2.12, 2.12]}, "own_bonds_Å": {"N1–O2": 1.37}, "bader_charge_e": "not given, as its basins were doubtful", "work_function_eV": {"clean": 4.54, "with_it": 4.64}, "d_band_centre_of_the_bonded_atoms_when_clean_eV": 0.95, "moment_of_the_cell_μB": {"clean": 2.07, "with_it": 0.64}, "largest_move_of_a_slab_atom_Å": 0.36, "wavenumbers_cm-1": "229 241 301 358 423 1066", "poses_and_their_eV_above_it_on_the_structures_mesh": [["N to 3 Ti; O to 2 Ti", 0.0], ["N to 3 Ti; O to 1 Ti", 0.09]], "structure_Å": "N1 0.00 0.00 0.87; O2 -1.10 -0.64 1.36; Ti(s) -0.22 -1.84 -0.14; Ti(s) -1.70 0.73 -0.14; Ti(s) 1.32 0.76 -0.21"}, "doubts": ["Some of these results are doubtful; see the notes after them."], "notes_on_the_results": {"doubts": ["It has no spin in r²SCAN+rVV10, which would make the slab a stronger magnet. Its energy includes rev-vdW-DF2's change with spin less the clean slab's, of -0.01 eV.", "It had the program's warning on its electronic state: unconfirmed state."]}, "run_times": ["a search for a fragment's poses with the learned potential PET-MAD (92 atoms): 225 s on 16 vCPUs (AMD EPYC).", "relaxations with a learned potential, and not DFT (92 atoms): 8 s on one shared H100.", "rev-vdW-DF2 relaxation of a slab, 3 runs (90 to 92 atoms): 360 to 725 s each on 16 vCPUs (AMD EPYC).", "rev-vdW-DF2 single point on a slab, with a search for lower electronic states, 6 runs (90 to 92 atoms): 161 to 2,898 s each on 16 vCPUs (AMD EPYC, Intel Xeon).", "r²SCAN+rVV10 single point on a slab, with a search for lower electronic states, 2 runs (90 to 92 atoms): 161 to 187 s each on 16 vCPUs (AMD EPYC).", "optB88-vdW single point on a slab, with a search for lower electronic states, 2 runs (90 to 92 atoms): 1,603 to 1,753 s each on 16 vCPUs (AMD EPYC, Intel Xeon).", "RPBE single point on a slab, with a search for lower electronic states, 2 runs (90 to 92 atoms): 799 to 1,060 s each on 16 vCPUs (AMD EPYC).", "rev-vdW-DF2 force constants of an adsorbate by finite differences in the DFT code (92 atoms): 456 s on 16 vCPUs (AMD EPYC)."]}